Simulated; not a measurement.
{"series": "Core levels of the products of the adsorption of the hydrides of group 16 on bare Ir(111)", "what_changes": "the element", "about": "These values are gathered from the members' own records, and the series may have further members that aren't given here. A pair of members is compared in the methods that have both. The methods disagree on it if two put it in opposite orders, each by more than any stated margin, and it's otherwise too close to tell if one is within that margin. Signs are counted likewise. A percentage is null where the mean size is within the margin. Agreement between methods doesn't show that they're right.", "quantities": [{"quantity": "shift of the named atom's line from the free molecule's, in eV", "methods_and_checks": ["Plane-wave PAW DFT in VASP 6.6.1, as the difference of total energies with and without a core hole, corrected on a surface for the hole's periodic images. Each functional takes the same structure, which r²SCAN+rVV10 in our DFT code relaxed, mostly from a learned potential's proposal. Each element's binding energies are tied to one measured line, so the functionals' agreement on their size shows little, and it's their changes between members that test them. The runs have a frozen core, and on our test molecules r²SCAN's 2p shifts of Al, Si, P and S were on average 6 to 7% larger than all-electron PySCF's, by up to 0.6 eV, and some metals' were off by as large a share or more. A small shift whose initial- and final-state parts nearly cancel can be off by a larger one. A member with unlike atoms of an element gives the sort that its note names. Unless the quantity names an element, that atom can be of another element from one member to the next, as the one that binds comes first. Outside metals each face has its own zero, its vacuum level, so a change of binding energy between faces includes that of their potentials, and spectra wouldn't show it as it stands. Members can differ in their site and coverage, and their own records have the known errors."], "members": [{"member": "H2S", "note": "2p3/2 of S, bonded to 3 Ir of the surface; counted from free H2S's S bonded to 2 H", "r²SCAN": -2.55, "RPBE": -2.68, "PBEsol": -2.29}, {"member": "H2Se", "note": "3d5/2 of Se, bonded to 3 Ir of the surface; counted from free H2Se's Se bonded to 2 H; its sort is unchecked against measurements", "r²SCAN": -2.52, "RPBE": -2.59, "PBEsol": -2.26}], "agreement": {"margin": 0.1, "all methods": {"on_each_member's_sign": {"agree": 2, "disagree": 0}, "on_each_pair's_order": {"agree": 0, "disagree": 0, "too_close_to_tell": 1}}, "RPBE against r²SCAN": {"on_each_member's_sign": {"agree": 2, "disagree": 0}, "on_each_pair's_order": {"agree": 0, "disagree": 0, "too_close_to_tell": 1}, "mean_difference": -0.1, "mean_absolute_difference_as_percent_of_the_mean_size": 3.9, "mean_absolute_difference_in_changes_between_members_as_percent_of_their_mean_size": null}, "PBEsol against r²SCAN": {"on_each_member's_sign": {"agree": 2, "disagree": 0}, "on_each_pair's_order": {"agree": 0, "disagree": 0, "too_close_to_tell": 1}, "mean_difference": 0.26, "mean_absolute_difference_as_percent_of_the_mean_size": 10.3, "mean_absolute_difference_in_changes_between_members_as_percent_of_their_mean_size": null}}}, {"quantity": "shift from the substrate's own line, of a surface atom that the species has changed, in eV", "methods_and_checks": ["Plane-wave PAW DFT in VASP 6.6.1, as the difference of total energies with and without a core hole, corrected on a surface for the hole's periodic images. Each functional takes the same structure, which r²SCAN+rVV10 in our DFT code relaxed, mostly from a learned potential's proposal. Each element's binding energies are tied to one measured line, so the functionals' agreement on their size shows little, and it's their changes between members that test them. The runs have a frozen core, and on our test molecules r²SCAN's 2p shifts of Al, Si, P and S were on average 6 to 7% larger than all-electron PySCF's, by up to 0.6 eV, and some metals' were off by as large a share or more. A small shift whose initial- and final-state parts nearly cancel can be off by a larger one. A member with unlike atoms of an element gives the sort that its note names. Unless the quantity names an element, that atom can be of another element from one member to the next, as the one that binds comes first. Outside metals each face has its own zero, its vacuum level, so a change of binding energy between faces includes that of their potentials, and spectra wouldn't show it as it stands. Members can differ in their site and coverage, and their own records have the known errors."], "members": [{"member": "H2S", "note": "4f7/2 of surface Ir bonded to 9 Ir, and to S of the species", "r²SCAN": -0.19, "RPBE": -0.2, "PBEsol": -0.19}, {"member": "H2Se", "note": "4f7/2 of surface Ir bonded to 9 Ir, and to Se of the species; its sort is unchecked against measurements", "r²SCAN": -0.29, "RPBE": -0.28, "PBEsol": -0.28}], "agreement": {"margin": 0.1, "all methods": {"on_each_member's_sign": {"agree": 2, "disagree": 0}, "on_each_pair's_order": {"agree": 0, "disagree": 0, "too_close_to_tell": 1}}, "RPBE against r²SCAN": {"on_each_member's_sign": {"agree": 2, "disagree": 0}, "on_each_pair's_order": {"agree": 0, "disagree": 0, "too_close_to_tell": 1}, "mean_difference": 0.0, "mean_absolute_difference_as_percent_of_the_mean_size": 4.2, "mean_absolute_difference_in_changes_between_members_as_percent_of_their_mean_size": null}, "PBEsol against r²SCAN": {"on_each_member's_sign": {"agree": 2, "disagree": 0}, "on_each_pair's_order": {"agree": 0, "disagree": 0, "too_close_to_tell": 1}, "mean_difference": 0.005, "mean_absolute_difference_as_percent_of_the_mean_size": 2.1, "mean_absolute_difference_in_changes_between_members_as_percent_of_their_mean_size": null}}}]}